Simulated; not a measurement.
{"formula": "YMgPd4Ga2", "space_group": "P4/mmm", "property": "plasma frequency and Fermi velocity", "method": {"name": "r²SCAN", "program": "The DFT code and BoltzTraP2 26.3.1", "known_error": "In our tests on 28 metals, its plasma frequencies missed the measured ones by 13% in the median and were mostly too high, most of all in the magnets Fe and FeSn, at 1.7 and 2.6 times the measured."}, "notes": ["BoltzTraP2 interpolated the bands from 990 irreducible k-points. The sums over the Fermi surface are at 300 K, without spin–orbit coupling. The plasma frequency is Drude's, unscreened. All electrons are taken to have one mean free path λ, which isn't calculated. Correlations that make electrons heavier are left out."], "values": {"plasma_frequency_eV": 6.0, "rms_fermi_velocity_1e5_m_per_s": 7.14, "resistivity_times_mean_free_path_1e-16_ohm_m2": 9.99, "lowest_plasma_frequency_eV": 5.59, "highest_plasma_frequency_eV": 6.19, "resistivity_times_mean_free_path_along_best_axis_1e-16_ohm_m2": 9.57, "resistivity_times_mean_free_path_along_worst_axis_1e-16_ohm_m2": 10.9}, "structure": {"cell": {"a": 4.514, "c": 6.439}, "sites": [["Y", "1a", 0, 0, 0], ["Mg", "1d", 0.5, 0.5, 0.5], ["Pd", "4i", 0, 0.5, 0.2704], ["Ga", "1b", 0, 0, 0.5], ["Ga", "1c", 0.5, 0.5, 0]], "relaxed_in": "r²SCAN", "starting_structure": "a calculated one from the Open Quantum Materials Database"}, "ground_state": {"method": "r²SCAN", "program": "dft", "energy_above_hull_meV_per_atom": 84, "magnetic_order": "none"}, "notes_on_the_results": {"notes": ["The plasma frequency is 6.19 eV in the ab plane and 5.59 along c, with a root mean square of 6.00. On their own k-mesh, these sums have 0.44 states per eV and atom at the Fermi level.", "The resistivity times λ is 9.57 × 10⁻¹⁶ Ω m² in the ab plane and 10.9 along c, with a harmonic mean of 9.99."]}, "run_times": {"this_property": ["r²SCAN single point with band energies, 2 runs (8 atoms, 360 k-points): 17 s (bands at 63 k-points) and 19 s (bands at 160 k-points) on 4 vCPUs (Intel Xeon).", "r²SCAN single point with band energies, 5 runs (8 atoms, 360 k-points): from 9 s (bands at 366 k-points) to 18 s (bands at 320 k-points) on 16 vCPUs (Intel Xeon), summing to 69 s.", "BoltzTraP2, band interpolation and Boltzmann transport, 4 runs (8 atoms, 5 bands): from 6 s (63 irreducible k-points) to 11 s (990 irreducible k-points) on 4 vCPUs (AMD EPYC), summing to 30 s.", "Together these used 23 vCPU-minutes."]}}